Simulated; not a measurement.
{"formula": "C9H6O", "space_group": "P2_12_12_1", "property": "band gap", "method": {"name": "HSE06, without phonons or spin–orbit coupling, but for the values that name the coupling", "program": "dft", "known_error": ""}, "notes": ["HSE06's band edges were sought on its k-mesh, at points where the ground state's bands lie at or near their edges, and where its own levels pointed to a narrower gap. So a place that symmetry doesn't fix is usually taken from those bands, and is only rough.", "Coordinates of k are in the reciprocal axes of the conventional cell."], "values": {"band_gap_eV": 3.27, "gap_type": "indirect", "valence_top_at": "zone-boundary point k = (0, 0.5, 0.5)", "conduction_bottom_at": "Γ", "least_direct_gap_eV": 3.42, "least_direct_gap_at": "near k = (0, 0, 0.35)", "band_gap_with_spin_orbit_eV": 3.27}, "structure": {"cell": {"a": 6.815, "b": 8.775, "c": 10.674}, "sites": [["C", "4a", 0.1017, 0.2212, 0.2988], ["C", "4a", 0.109, 0.0963, 0.5047], ["C", "4a", 0.1124, 0.2313, 0.4352], ["C", "4a", 0.1175, 0.1008, 0.6339], ["C", "4a", 0.1245, 0.3718, 0.4965], ["C", "4a", 0.128, 0.2417, 0.696], ["C", "4a", 0.1324, 0.3774, 0.6257], ["C", "4a", 0.133, 0.2478, 0.8288], ["C", "4a", 0.135, 0.2548, 0.9418], ["H", "4a", 0.0798, 0.1041, 0.2619], ["H", "4a", 0.0992, -0.0121, 0.4562], ["H", "4a", 0.1136, -0.0036, 0.6876], ["H", "4a", 0.1287, 0.4758, 0.4417], ["H", "4a", 0.135, 0.2667, 0.0421], ["H", "4a", 0.146, 0.4857, 0.6735], ["O", "4a", 0.1142, 0.3295, 0.2275]], "relaxed_in": "r²SCAN+rVV10", "starting_structure": "a measured one from the Crystallography Open Database"}, "ground_state": {"method": "r²SCAN+rVV10", "program": "dft", "energy_above_hull_meV_per_atom": 339, "band_gap_eV": 2.54, "magnetic_order": "none"}, "notes_on_the_results": {"notes": ["Spin–orbit coupling doesn't change the gap in r²SCAN on this structure, and so is taken not to change HSE06's.", "The remaining notes are on the crystal's structure and ground state.", "Its volume ends 6% smaller than in the measured structure from which it began. The calculation leaves out thermal and zero-point expansion."]}, "run_times": {"this_property": ["HSE06 single point with band energies (64 atoms, 16 k-points, bands at 1 k-point): 43 s on 32 vCPUs (Intel Xeon).", "r²SCAN single point (64 atoms, 16 k-points): 28 s on 4 vCPUs (Intel Xeon).", "r²SCAN single point (64 atoms, 72 k-points): 34 s on 16 vCPUs (Intel Xeon).", "r²SCAN single point with band energies, 3 runs (64 atoms, 16 k-points): from 8 s (bands at 6 k-points) to 23 s (bands at 39 k-points) on 16 vCPUs, summing to 52 s.", "r²SCAN+SOC single point with band energies (64 atoms, 16 k-points, with a search for the band edges over many further k-points): 2.0 min on 16 vCPUs (AMD EPYC).", "Together these used 79 vCPU-minutes.", "Of these, the runs added for a study of the band edges with spin–orbit coupling (methods run: r²SCAN, r²SCAN+SOC) used 57 vCPU-minutes.", "A calculation may also rest on runs that weren't added for it."]}}